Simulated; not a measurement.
{"formula": "Ag2MgSnSe4", "space_group": "I-42m", "property": "phonon spectrum", "method": {"name": "harmonic phonons by finite displacements in r²SCAN+rVV10", "program": "The DFT code for the forces and phonopy 4.13 for the interpolation, with our own scripts for the force constants and sums", "known_error": "In our tests of r²SCAN on insulators without moments, the highest optical frequency at Γ, without any longitudinal shift, was typically 1.3% from the measured one (91 crystals) and the entropy at 298 K 1.2% (62), with nine in ten within about 6 and 4%, but one soft polar mode was 30% too low."}, "notes": ["The force constants are from frozen waves at 4 distinct wavevectors, on a superlattice that is at least 11 Å across.", "The LO–TO splitting is from Born charges and ε∞ found by perturbation theory with r²SCAN.", "The optical frequencies at Γ are without the shift of the longitudinal modes.", "The sums over the modes are given whether or not the crystal survives to each temperature, and leave out anharmonicity and thermal expansion.", "An instability between the calculated wavevectors could be missed, as could a weak one to a uniform strain.", "The Debye temperature is that of a Debye spectrum with the same mean frequency, and can lie far from the usual one, which rests on the sound waves.", "The dispersion's lines are in the reciprocal axes of the conventional cell, and run from Γ up to the wave that doubles the primitive cell. A point with * is interpolated, which is least sure for the lowest branches, and can make a real mode imaginary. At ζ = 0 the longitudinal modes have their shift for that direction.", "Wavevectors q are in the reciprocal axes of the conventional cell.", "The values leave out spin–orbit coupling.", "The remaining notes are on the crystal's structure and ground state.", "r²SCAN+rVV10 puts Cu's and Ag's filled d levels too high, so such a compound's gap is typically 0.6 to 1.1 eV too narrow, and can close."], "caution": "Some of these results are doubtful; see the notes after them.", "values": {"has_imaginary_modes": null, "highest_frequency_cm-1": 296, "optical_frequencies_at_gamma_cm-1": [30, 30, 33, 54, 54, 78, 123, 139, 139, 147, 147, 148, 164, 183, 189, 222, 222, 228, 261, 261, 287], "highest_longitudinal_frequency_at_gamma_cm-1": 296, "frequencies_at_zone_boundary_cm-1": {"q = (0, 0, 1)": [8, 23, 23, 43, 43, 46, 46, 66, 85, 93, 138, 138, 149, 149, 162, 169, 173, 190, 224, 224, 234, 263, 263, 295], "q = (1/2, 1/2, 0)": [18, 25, 34, 34, 35, 44, 50, 53, 102, 117, 121, 132, 145, 148, 167, 170, 175, 190, 225, 226, 232, 263, 265, 287], "q = (1/2, 0, 1/2)": [21, 25, 31, 37, 49, 52, 64, 81, 90, 117, 123, 123, 150, 156, 161, 167, 168, 184, 224, 227, 233, 268, 271, 278]}, "dispersion_cm-1": {"(ζ, 0, 0)": {"ζ = 0": [0, 0, 0, 30, 30, 33, 54, 54, 78, 123, 139, 139, 147, 148, 154, 164, 183, 189, 222, 228, 229, 261, 281, 287], "ζ = 1/4*": [18, 22, 32, 35, 41, 51, 52, 54, 80, 121, 133, 133, 148, 152, 153, 165, 179, 187, 223, 227, 231, 264, 280, 281], "ζ = 1/2*": [18, 28, 31, 39, 46, 53, 63, 83, 89, 117, 121, 125, 148, 155, 164, 165, 169, 184, 224, 228, 232, 268, 271, 278], "ζ = 3/4*": [13, 24, 28, 44, 45, 52, 56, 73, 88, 99, 131, 135, 149, 155, 162, 165, 171, 185, 224, 228, 232, 264, 270, 285], "ζ = 1": [8, 23, 23, 43, 43, 46, 46, 66, 85, 93, 138, 138, 149, 149, 162, 169, 173, 190, 224, 224, 234, 263, 263, 295]}, "(ζ, ζ, 0)": {"ζ = 0": [0, 0, 0, 30, 30, 33, 54, 54, 78, 123, 139, 139, 147, 148, 154, 164, 183, 189, 222, 228, 229, 261, 281, 287], "ζ = 1/8*": [12, 20, 28, 31, 34, 44, 51, 52, 79, 122, 134, 138, 147, 148, 155, 165, 181, 188, 223, 226, 231, 262, 280, 284], "ζ = 1/4*": [19, 29, 37, 39, 40, 45, 47, 62, 90, 119, 123, 136, 147, 148, 159, 169, 177, 187, 224, 226, 232, 264, 278, 280], "ζ = 3/8*": [21, 25, 36, 38, 43, 45, 51, 52, 101, 115, 121, 133, 146, 148, 164, 172, 173, 189, 226, 226, 232, 265, 268, 284], "ζ = 1/2": [18, 25, 34, 34, 35, 44, 50, 53, 102, 117, 121, 132, 145, 148, 167, 170, 175, 190, 225, 226, 232, 263, 265, 287]}, "(0, 0, ζ)": {"ζ = 0": [0, 0, 0, 30, 30, 33, 54, 54, 78, 127, 139, 139, 147, 147, 148, 164, 183, 189, 222, 222, 235, 261, 261, 296], "ζ = 1/4*": [10, 10, 24, 31, 32, 32, 52, 52, 76, 124, 139, 139, 147, 147, 150, 165, 182, 189, 222, 222, 235, 262, 262, 296], "ζ = 1/2*": [18, 18, 24, 37, 37, 47, 49, 49, 73, 116, 138, 138, 148, 148, 154, 167, 180, 189, 223, 223, 235, 262, 262, 296], "ζ = 3/4*": [14, 22, 22, 42, 42, 46, 46, 65, 73, 105, 138, 138, 149, 149, 159, 168, 176, 190, 223, 223, 235, 263, 263, 295], "ζ = 1": [8, 23, 23, 43, 43, 46, 46, 66, 85, 93, 138, 138, 149, 149, 162, 169, 173, 190, 224, 224, 234, 263, 263, 295]}}, "density_of_states": {"bin_width_cm-1": 20, "percent_of_modes": [3, 13, 15, 4, 3, 4, 9, 10, 11, 4, 0, 12, 0, 10, 3]}, "mean_frequency_cm-1": 137, "mean_frequency_by_element_cm-1": {"Ag": 74, "Mg": 236, "Sn": 140, "Se": 142}, "debye_temperature_of_the_mean_frequency_K": 262, "widest_gap_cm-1": 32, "branch_groups": [{"branches": 18, "range_cm-1": [0, 190], "kinetic_energy_percent": {"Se": 54, "Ag": 33}}, {"branches": 3, "range_cm-1": [222, 235], "kinetic_energy_percent": {"Se": 56, "Sn": 43}}, {"branches": 3, "range_cm-1": [261, 296], "kinetic_energy_percent": {"Mg": 79, "Se": 19}}], "zero_point_energy_meV_per_atom": 25.4, "vibrational_free_energy_meV_per_atom": {"50 K": 23, "100 K": 16, "200 K": -12, "298 K": -51, "600 K": -214, "1000 K": -489}, "vibrational_entropy_J_per_K_mol_atoms": {"50 K": 9.3, "100 K": 19.2, "200 K": 33.3, "298 K": 42.6, "600 K": 59.6, "1000 K": 72.2}, "isochoric_heat_capacity_J_per_K_mol_atoms": {"50 K": 10.7, "100 K": 17.7, "200 K": 22.5, "298 K": 23.8, "600 K": 24.6, "1000 K": 24.8}, "isochoric_specific_heat_at_298_K_J_per_g_K": 0.282, "mean_on_site_force_constant_N_per_m": {"Ag": 52, "Mg": 88, "Sn": 185, "Se": 116}, "rms_displacement_along_one_axis_at_298_K_Å": null, "rms_displacement_along_one_axis_at_0_K_Å": null, "rms_displacement_by_axis_at_298_K_Å": null}, "structure": {"cell": {"a": 5.906, "c": 12.373}, "sites": [["Ag", "4d", 0, 0.5, 0.25], ["Mg", "2a", 0, 0, 0], ["Sn", "2b", 0, 0, 0.5], ["Se", "8i", 0.2475, 0.2475, 0.3788]], "relaxed_in": "r²SCAN+rVV10", "starting_structure": "a calculated one, made by putting other elements into a structure from the Materials Project or the Crystallography Open Database and relaxing it with the learned potential PET-OMat"}, "ground_state": {"method": "r²SCAN+rVV10", "program": "dft", "energy_above_hull_meV_per_atom": 32, "magnetic_order": "none"}, "notes_on_the_results": {"notes": ["The zone's boundary is listed only where a wave doubles the cell. The softest mode there has 70% of its kinetic energy on Ag and 30% on Se. Ag moves furthest.", "A mode at Γ or on the zone's boundary is too soft, beside the calculation's noise, to be sure of its frequency or that it's real, so the displacements are unsettled and may be far off, and the sums at 50 to 200 K are less sure than the rest.", "The remaining notes are on the crystal's structure and ground state.", "Another structure of this formula, one from Alexandria in space group I-4, lies 13 meV per atom below the crystal."]}, "run_times": {"this_property": ["r²SCAN+rVV10 single point (8 atoms, 256 k-points): 28 s on 4 vCPUs (AMD EPYC).", "r²SCAN+rVV10 single point, 34 runs: from 21 s (8 atoms, 256 k-points) to 65 s (16 atoms, 128 k-points) on 16 vCPUs (AMD EPYC), summing to 21 min.", "r²SCAN DFPT permittivity and Born charges with their ground state (8 atoms, 200 k-points, further k-points of its own for the field's response): 39 s on 16 vCPUs (AMD EPYC).", "phonopy, phonon spectrum and thermal properties from given force constants (8 atoms): 2 s on 4 vCPUs (AMD EPYC).", "phonopy, phonon density of states from given force constants (8 atoms): 2 s on 4 vCPUs (AMD EPYC).", "phonopy, phonon dispersion from given force constants (8 atoms): 2 s on 4 vCPUs (AMD EPYC).", "Together these used 5.9 vCPU-hours."]}}